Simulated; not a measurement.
{"formula": "Ba5Sb2OS", "space_group": "P4/mmm", "property": "lattice thermal conductivity", "of": {"temperature_K": 300}, "method": {"name": "harmonic phonons by finite displacements in r²SCAN+rVV10", "program": "Our DFT code for the forces and phonopy 4.13 for the interpolation, with our own scripts for the force constants and sums", "known_error": "In our tests of r²SCAN, 11 of 136 crystals with a measured structure had an imaginary mode, and in 7 crystals whose lowest mode was at 20i to 73i cm⁻¹, VASP's lay within 9 cm⁻¹ of it."}, "notes": ["The values leave out spin–orbit coupling.", "The remaining notes are on the crystal's structure and ground state.", "Without spin–orbit coupling, a narrow gap in r²SCAN+rVV10 of a compound of Sb, Te, Hg or Tl can be too wide as well as too narrow.", "With spin–orbit coupling a gap in r²SCAN+rVV10 is usually too narrow, so it needn't be nearer the real one than the gap without."], "caution": "Some of these results are doubtful; see the notes after them.", "values": {"conductivity_W_per_m_K": null}, "structure": {"cell": {"a": 5.138, "c": 12.299}, "sites": [["Ba", "1a", 0, 0, 0], ["Ba", "2e", 0, 0.5, 0.5], ["Ba", "2h", 0.5, 0.5, 0.2454], ["Sb", "2g", 0, 0, 0.2904], ["O", "1d", 0.5, 0.5, 0.5], ["S", "1c", 0.5, 0.5, 0]], "relaxed_in": "r²SCAN+rVV10", "starting_structure": "a calculated one from the Alexandria database"}, "ground_state": {"method": "r²SCAN+rVV10", "program": "our DFT code", "energy_above_hull_meV_per_atom": 69, "magnetic_order": "none"}, "notes_on_the_results": {"notes": ["No conductivity was calculated, since the Boltzmann equation needs every phonon to be real.", "There are imaginary modes at 6 of the 6 wavevectors that were calculated. The lowest calculated mode is 79i cm⁻¹ at Γ. It has 76% of its kinetic energy on O and 23% on Ba, and moves the atoms mostly along c. O moves furthest. So the crystal would distort at 0 K, unless zero-point motion prevents it. Heat can make such a structure stable, which harmonic phonons can't show."]}, "run_times": {"this_property": ["Our DFT code, r²SCAN+rVV10 single point (9 atoms, 256 k-points): 51 s on 4 vCPUs (Intel Xeon).", "Our DFT code, r²SCAN+rVV10 single point, 33 runs: from 13 s (9 atoms, 256 k-points) to 1.9 min (18 atoms, 128 k-points) on 16 vCPUs, summing to 23 min.", "Our DFT code, r²SCAN DFPT permittivity and Born charges with their ground state (9 atoms, 72 k-points, 1,350-point k-mesh for the density and further k-points of its own for the field's response): 2.6 min on 16 vCPUs (Intel Xeon).", "phonopy, phonon spectrum and thermal properties from given force constants (9 atoms): 2 s on 4 vCPUs (AMD EPYC).", "phonopy, phonon density of states from given force constants (9 atoms): 1 s on 4 vCPUs (AMD EPYC).", "Together these used 7.0 vCPU-hours."]}}